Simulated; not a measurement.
{"formula": "AgCu2NbSe4", "space_group": "P-42m", "property": "point defect", "of": {"defect": "Ag on Cu's site"}, "method": {"name": "HSE06 supercell at one k-point, with the atoms held where r²SCAN+rVV10 left them after a search in PBEsol, and corrected for its size", "program": "VASP 6.6.1, with our DFT code for the band gap and the permittivities, and pydefect 0.10.1 for the correction"}, "notes": ["Charges from +2 to −2 were calculated, in a supercell of 48 atoms whose images lie 10.0 Å apart. There, at one mean-value k-point, away from Γ, VASP relaxed 15 defect structures with PBEsol, and then, with r²SCAN+rVV10, the best at each charge that the defect held. A relaxation stops, often at its first step in the second functional, once it is predicted to gain under 4 meV more in the first or 8 meV in the second, and that gain is counted. One that runs out of steps may have up to 50 meV left. The size correction (after Kumagai and Oba) uses a static permittivity of 6.4 to 7.2 by axis.", "VASP then ran HSE06 on one of the defect's structures and on the perfect cell, with the atoms held. Those are the states that were stable in r²SCAN or might become so, with any other spin that lay lowest in PBEsol but that neither of the two could hold, and the hybrid hasn't tested any other charge. The valence-band top is the perfect cell's highest level, moved by r²SCAN's step from its k-point to the true top, and the gap of 2.0 eV is HSE06's by our DFT code.", "Where Ag has a partly filled d or f shell, its levels are less sure, since its structures and spins come from semilocal functionals, and a hybrid too can misplace such a shell.", "An electron that might trap itself beside it wasn't sought. Only the nearest neighbours are listed, so longer bonds may be left out.", "The remaining notes are on the crystal's structure and ground state.", "r²SCAN+rVV10 puts Cu's and Ag's filled d levels too high, so such a compound's gap is typically 0.6 to 1.1 eV too narrow, and can close."], "structure": {"cell": {"a": 5.649, "c": 6.034}, "sites": [["Ag", "1a", 0, 0, 0], ["Cu", "2f", 0.5, 0, 0.5], ["Nb", "1c", 0, 0, 0.5], ["Se", "4n", 0.2566, 0.2566, 0.274]], "relaxed_in": "r²SCAN+rVV10", "starting_structure": "a calculated one, made by putting other elements into a structure from the Materials Project or the Crystallography Open Database and relaxing it with the learned potential PET-OMat"}, "values": {"host_band_gap_eV": 2.02, "stable_charges": [0], "transition_levels": []}, "ground_state": {"method": "r²SCAN+rVV10", "program": "our DFT code", "energy_above_hull_meV_per_atom": 0, "magnetic_order": "none"}, "notes_on_the_results": {"notes": ["The defect is neutral at every Fermi level, with no level found in the gap. No positive state was found to be stable in the gap. No negative state was found to be stable in the gap.", "Counting from the valence-band top, the study from r²SCAN+rVV10's energies, in the same gap, has no level in the gap.", "At a charge of 0, it has 4 Se at 2.60 Å and 2 Nb at 2.92 Å, where Cu had 4 Se at 2.42 Å and 2 Nb at 2.82 Å."], "on_the_method": {"known_error": "This sort of defect wasn't checked systematically, but donors' levels deeper than 0.1 eV were 0.3 eV from measured ones on average, and anion vacancies' 0.5 eV."}}, "run_times": {"this_property": ["Our DFT code, r²SCAN single point, 2 runs (8 atoms): 7 s (48 k-points) and 19 s (192 k-points) on 4 vCPUs (AMD EPYC).", "Our DFT code, r²SCAN single point with band energies, 2 runs (8 atoms, 48 k-points): 14 s (bands at 20 k-points) and 38 s (bands at 41 k-points) on 4 vCPUs.", "Our DFT code, HSE06 single point with band energies (8 atoms, 5×5×5 k-mesh, bands at 7 k-points): 2.3 min on 16 vCPUs (Intel Xeon).", "Our DFT code, r²SCAN single point with band energies (8 atoms, 5×5×5 k-mesh, bands at 4 k-points): 8 s on 4 vCPUs (AMD EPYC).", "Our DFT code, r²SCAN DFPT Γ-point phonons, permittivity and Born charges with their ground state (8 atoms, 5×5×5 k-mesh, further k-points of its own for the field's response): 36 s on 16 vCPUs (Intel Xeon).", "pydefect, finite-size charge corrections, 13 runs: 2 to 3 s each on 4 vCPUs (AMD EPYC), summing to 30 s.", "Its runs, timed or not, include those on the perfect crystal, and the semilocal search for the defect's structures."]}}